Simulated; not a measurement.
{"formula": "Li2HfZrO2N2", "space_group": "P4/mmm", "property": "electric field gradients and quadrupole couplings", "method": {"name": "r²SCAN", "program": "dft", "known_error": "In our tests on 74 crystals, 83 quadrupole couplings of various elements lay typically 10% from the measured ones, and within 25% four times in five, though small ones can be far off."}, "notes": ["The gradients are for atoms at rest. Vzz is the tensor's principal value of largest size. A coupling is the size of eQVzz/h, for the isotope's tabulated quadrupole moment Q (Stone, IAEA, INDC(NDS)-0833, 2021). A site's number counts its element's sites in the structure's order.", "Spin–orbit coupling is left out, which can move the gradients at and beside Hf. In our tests it moved some heavy elements' by next to nothing, and Bi's in Bi₂Se₃ by over half.", "The remaining notes are on the crystal's structure and ground state.", "The ground state's two gaps alone don't show whether spin–orbit coupling has inverted the bands."], "caution": "The crystal's structure or ground state is in some doubt; see the notes after the results.", "values": {"sites": {"Li": {"Vzz_1e21_V_per_m2": -0.115, "asymmetry": 0.0, "isotope": "7Li", "quadrupole_coupling_size_MHz": 0.111, "highest_NQR_line_MHz": 0.056}, "Hf": {"Vzz_1e21_V_per_m2": -8.62, "asymmetry": 0.0, "isotope": "177Hf", "quadrupole_coupling_size_MHz": 702, "highest_NQR_line_MHz": 150}, "Zr": {"Vzz_1e21_V_per_m2": -3.22, "asymmetry": 0.0, "isotope": "91Zr", "quadrupole_coupling_size_MHz": 13.7, "highest_NQR_line_MHz": 4.11}, "O1": {"Vzz_1e21_V_per_m2": 0.161, "asymmetry": 0.0, "isotope": "17O", "quadrupole_coupling_size_MHz": 0.099, "highest_NQR_line_MHz": 0.03}, "O2": {"Vzz_1e21_V_per_m2": -0.86, "asymmetry": 0.0, "isotope": "17O", "quadrupole_coupling_size_MHz": 0.533, "highest_NQR_line_MHz": 0.16}, "N": {"Vzz_1e21_V_per_m2": -1.57, "asymmetry": 0.46, "Vzz_axis": "along c (towards a neighbouring Li)", "isotope": "14N", "quadrupole_coupling_size_MHz": 0.777, "highest_NQR_line_MHz": 0.673}}}, "structure": {"cell": {"a": 4.45, "c": 4.198}, "sites": [["Li", "2e", 0, 0.5, 0.5], ["Hf", "1a", 0, 0, 0], ["Zr", "1c", 0.5, 0.5, 0], ["O", "1b", 0, 0, 0.5], ["O", "1d", 0.5, 0.5, 0.5], ["N", "2f", 0, 0.5, 0]], "relaxed_in": "r²SCAN", "starting_structure": "a calculated one from the Open Quantum Materials Database"}, "ground_state": {"method": "r²SCAN", "program": "dft", "energy_above_hull_meV_per_atom": 43, "magnetic_order": "none"}, "notes_on_the_results": {"notes": ["By Löwdin's projections, N's p orbital along the axis of Vzz holds 1.55 electrons, and the two across it 1.42 each on average. These counts move charge from anions to cations, so they compare only between sites with like neighbours, and to about 0.03 electron. In our tests an imbalance of under 0.2 electron followed the gradient poorly.", "The remaining notes are on the crystal's structure and ground state.", "In r²SCAN, a gap as narrow as this crystal's is often half the real one, or less."]}, "run_times": {"this_property": ["r²SCAN single point with electric field gradients (8 atoms, 432 k-points): 8 s on 4 vCPUs (Intel Xeon).", "r²SCAN single point (8 atoms, 432 k-points): 10 s on 4 vCPUs (Intel Xeon).", "Together these used 72 vCPU-seconds."]}}